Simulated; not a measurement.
{"formula": "Ti5Co4Ga", "space_group": "P4/mmm", "property": "relaxed structure and formation energy", "method": {"name": "r²SCAN", "program": "dft", "known_error": "On magnetic metals in our tests, it missed measured formation enthalpies by 0.08 eV per atom and volumes by 2% on average. Its competing phases and elements may have used any of our builds. Put on one zero, their energies agreed within 0.13 meV per atom in nine of ten, but about one magnetic run in fifty ended in another state."}, "notes": ["A learned potential took the relaxation's first steps, and DFT finished it. No distortion of lower symmetry was looked for, except any that an order of spins or orbitals brings, so the crystal may be unstable against one.", "The hull is built from a list of measured and predicted phases of these elements, in the same method. Most of those were relaxed by a learned potential and then loosely by DFT, which in a few left the potential's cell as it was.", "In our tests the cohesive energies of 22 transition metals missed by 0.4 eV per atom on average, and a compound carries its elements' errors in proportion.", "The states at the Fermi level are averaged over about 0.1 eV.", "A label such as Ti1 counts that element's sites, in the structure's order.", "The formation energy is relative to ω-Ti (lower in r²SCAN than its usual form), ferromagnetic fcc Co (lower in r²SCAN than its usual form) and α-Ga.", "Our list of phases has no other structure of this formula, so none was compared.", "r²SCAN puts the magnetic metals Cr, Fe and Co too low in energy beside many of their compounds, so one that has been made can seem unstable, most of all where that element is among its competing phases. In our tests, the formation energies of CoSb, Co₂P, Zr₂Co, HfCo₂, FeGe, FeSi and Cr₃Si lay about 0.1 to 0.2 eV per atom above measured ones, but those of Pt's alloys with Cr or Fe (CrPt₃, FePt, FePt₃ and Fe₃Pt) lay about as far below.", "r²SCAN can give a metal moments that are too large, or that the real one lacks, and can choose the wrong order."], "structure": {"cell": {"a": 3, "c": 15.337}, "sites": [["Ti", "1a", 0, 0, 0], ["Ti", "2g", 0, 0, 0.1943], ["Ti", "2g", 0, 0, 0.3883], ["Co", "2h", 0.5, 0.5, 0.0963], ["Co", "2h", 0.5, 0.5, 0.2903], ["Ga", "1d", 0.5, 0.5, 0.5]], "relaxed_in": "r²SCAN", "before_relaxation": {"source": "a calculated one from the Alexandria database", "space_group": "P4/mmm", "cell": {"a": 2.936, "c": 15.918}, "sites": [["Ti", "1a", 0, 0, 0], ["Ti", "2g", 0, 0, 0.1886], ["Ti", "2g", 0, 0, 0.3813], ["Co", "2h", 0.5, 0.5, 0.0933], ["Co", "2h", 0.5, 0.5, 0.2795], ["Ga", "1d", 0.5, 0.5, 0.5]]}}, "values": {"formation_energy_eV_per_atom": -0.416, "energy_above_hull_meV_per_atom": 23, "cohesive_energy_eV_per_atom": 4.93, "band_gap_eV": 0.0, "states_at_fermi_level_per_eV_per_atom": 0.47, "unenhanced_sommerfeld_coefficient_mJ_per_K2_per_mol_of_atoms": 1.11, "density_g_per_cm3": 6.55, "volume_Å3_per_atom": 13.81, "magnetic_order": "ferromagnetic", "kind_of_order_is_decided_in_this_method": true, "net_moment_μB_per_formula_unit": 4.66, "dimensions_of_bonding": 3, "is_polar": false, "nearest_neighbours_Å": {"Ti–Co": 2.58, "Ti–Ga": 2.73}, "neighbours": {"Ti1": "8 Co at 2.58 Å and 6 Ti (2 at 2.98 and 4 at 3.00 Å)", "Ti2": "8 Co (4 at 2.58 and 4 at 2.60 Å) and 6 Ti (1 at 2.97, 1 at 2.98 and 4 at 3.00 Å)", "Ti3": "4 Co at 2.60 Å, 4 Ga at 2.73 Å and 6 Ti (1 at 2.97, 4 at 3.00 and 1 at 3.43 Å)", "Co1": "8 Ti (4 at 2.58 and 4 at 2.60 Å) and 6 Co (1 at 2.95, 1 at 2.98 and 4 at 3.00 Å)", "Co2": "8 Ti (4 at 2.58 and 4 at 2.60 Å) and 5 Co (1 at 2.98 and 4 at 3.00 Å)", "Ga": "8 Ti at 2.73 Å and 4 Ga at 3.00 Å"}, "shortest_distances_of_other_pairs_Å": {"Co–Ga": 3.22}, "lowest_mixture_of_other_formulas": [{"formula": "TiCo", "space_group": "Pm-3m", "share_of_atoms": 0.6, "formation_energy_eV_per_atom": -0.408, "structure_is_from": "the Materials Project"}, {"formula": "Ti5Ga3", "space_group": "I4/mcm", "share_of_atoms": 0.2, "formation_energy_eV_per_atom": -0.507, "structure_is_from": "the Materials Project"}, {"formula": "Ti3Co4Ga", "space_group": "R-3m", "share_of_atoms": 0.2, "formation_energy_eV_per_atom": -0.463, "structure_is_from": "Alexandria"}], "energy_above_that_mixture_meV_per_atom": 23}, "notes_on_the_results": {"notes": ["The relaxed crystal is itself among the listed phases, one from Alexandria."]}, "run_times": {"relaxation_and_ground_state": ["The learned potential PET-OMat, first guess at the structure, which DFT may not use (10 atoms): 10 s on 4 vCPUs (AMD EPYC).", "r²SCAN single point, 9 runs (10 atoms): from 12 s (64 k-points, spin-polarised) to 28 s (512 k-points, spin-polarised, light settings) on 4 vCPUs (AMD EPYC), summing to 3.2 min.", "r²SCAN single point, 23 runs (spin-polarised): from 10 s (20 atoms, 162 k-points, light settings) to 61 s (40 atoms, 128 k-points, light settings) on 16 vCPUs (AMD EPYC), summing to 7.8 min.", "r²SCAN relaxation, 6 runs (spin-polarised): from 17 s (10 atoms, 324 k-points, 6 steps) to 1.8 min (40 atoms, 84 k-points, 6 steps) on 16 vCPUs (AMD EPYC), summing to 4.7 min.", "r²SCAN single point with band energies (10 atoms, 676 k-points, bands at 169 k-points, spin-polarised): 23 s on 16 vCPUs (AMD EPYC).", "Together these used 3.7 vCPU-hours."]}}